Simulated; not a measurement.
{"formula": "Cs4TcSiS6", "space_group": "P1", "property": "refractive index and optical absorption", "method": {"name": "r²SCAN+rVV10 by independent particles, moved to HSE06's gap, without excitons, local fields, phonons or spin–orbit coupling", "program": "dft", "known_error": "We have no test on magnets, and in our tests on 54 other crystals with direct gaps over 1.2 eV, it missed the refractive index measured below the gap by 3% on average."}, "notes": ["In a magnet one shift for all transitions is crude, and those within an ion's own shell, which colour many such crystals, are missing.", "The onsets share the error of HSE06's gap. In our one test on a magnet of a 4d or 5d metal HSE06's gap was about 2 eV wider than the measured one, and in 44 magnetic insulators of 3d metals it missed by 0.7 eV on average.", "The remaining notes are on the crystal's structure and ground state.", "Without a U, the gap in r²SCAN+rVV10 of a compound with moments on an open d shell can be several times too narrow.", "r²SCAN+rVV10 can choose the wrong magnetic order, or give one to a crystal that really has none."], "values": {"refractive_index_at_long_wavelengths": 2.06, "electronic_permittivity": 4.24, "refractive_index_at_589_nm": 2.31, "refractive_index_at_589_nm_by_polarisation": {"at 11° from a": 2.2, "at 24° from c": 2.33, "at 45° from b": 2.41}, "birefringence_at_long_wavelengths": 0.208, "birefringence_at_589_nm": 0.206, "abbe_number": null, "onset_of_direct_absorption_at_1_per_μm_eV": 2.09, "onset_above_band_gap_eV": 0.1, "onset_of_direct_absorption_at_10_per_μm_eV": 2.5, "direct_absorption_at_589_nm_per_μm": 1.6, "efficiency_of_an_ideal_solar_cell_0.5_μm_thick_by_direct_absorption_percent": 17.1}, "structure": {"cell": {"a": 7.097, "b": 7.634, "c": 9.098, "alpha": 71.04, "beta": 67, "gamma": 62.13}, "sites": [["Cs", "1a", 0, 0, 0], ["Cs", "1a", 0.1611, 0.3775, 0.2986], ["Cs", "1a", 0.3733, 0.7769, 0.4746], ["Cs", "1a", 0.773, 0.6222, 0.8316], ["Tc", "1a", 0.6932, 0.1469, 0.4655], ["Si", "1a", 0.4567, 0.2471, 0.8387], ["S", "1a", 0.2873, 0.5419, 0.8834], ["S", "1a", 0.354, 0.2012, 0.6579], ["S", "1a", 0.4666, 0.0229, 0.044], ["S", "1a", 0.6852, 0.3788, 0.2492], ["S", "1a", 0.7867, 0.1996, 0.6576], ["S", "1a", 0.8705, 0.8391, 0.4178]], "relaxed_in": "r²SCAN+rVV10", "starting_structure": "a calculated one from the Open Quantum Materials Database"}, "ground_state": {"method": "r²SCAN+rVV10", "program": "dft", "energy_above_hull_meV_per_atom": 61, "magnetic_order": "antiferromagnetic"}, "notes_on_the_results": {"notes": ["Every transition is moved up by 0.87 eV, which makes the least direct gap 1.99 eV, as in HSE06. That is also its band gap.", "The transition across r²SCAN+rVV10's least direct gap is forbidden or nearly so: its Kane energy 2|p|²/m is under 0.01 eV. The first transition at that point whose mean Kane energy is 1 eV or more lies 2.84 eV higher.", "The polarisations' onsets lie close together: their spread, from where one reaches 1 per μm to where all do, is 0.04 eV.", "Up to 9 eV, the mean ε₂, smoothed by 0.1 eV, has 5 peaks, of which the lowest in energy and the most prominent are 1.2 at 2.5 eV, 3.1 at 4.0 eV, 3.9 at 4.9 eV and 4.7 at 6.6 eV.", "Light of 589 nm lies above the direct gap, so the index there is the real part of a complex one, which we haven't tested and which can change fast with the wavelength. The mean index doesn't rise from 656 nm to 486, where it is 2.18 and 2.08, so it has no Abbe number.", "Sunlight (AM1.5G) offers 14.7 mA/cm² above the band gap of 1.99 eV, of which a film 500 nm thick on a mirror, with no reflection at its front, absorbs 11.0. With only the radiative loss of a perfect absorber with that gap, a film's efficiency would be 17.1%.", "The remaining notes are on the crystal's structure and ground state.", "The crystal's structure is within 0.1 Å of space group Cm.", "The spins lie 7.1 Å or more apart and hardly couple, so they would be paramagnetic at all but the lowest temperatures."]}, "run_times": {"this_property": ["HSE06 single point with band energies (24 atoms, 12 k-points, bands at 8 k-points, spin-polarised): 58 s on 32 vCPUs (AMD EPYC).", "r²SCAN+rVV10 single point with independent-particle optics (24 atoms, 60 k-points, 237 bands, k·p interpolation between the k-points, spin-polarised): 7.0 min on 16 vCPUs (Intel Xeon).", "r²SCAN+rVV10 single point with independent-particle optics (24 atoms, 60 k-points, 1 k-point for the optics, 49 empty bands, spin-polarised): 97 s on 16 vCPUs (AMD EPYC).", "Together these used 2.8 vCPU-hours."]}}